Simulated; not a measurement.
{"series": "Knocking Hf, kicked with any ligands of its own, off bare amorphous HfO₂, along the normal, after a modification (O replaced by 2 Cl)", "what_changes": "the coverage, and with it the site", "about": "These values are gathered from the members' own records, and the series may have further members that aren't given here. A pair of members is compared in the methods that have both. The methods disagree on it if two put it in opposite orders, each by more than any stated margin, and it's otherwise too close to tell if one is within that margin. Signs are counted likewise. A percentage is null where the mean size is within the margin. Agreement between methods doesn't show that they're right.", "quantities": [{"quantity": "the least kick that takes it off, in eV", "methods_and_checks": ["Molecular dynamics in r²SCAN in VASP, on few k-points, with each threshold found to within 3%. Where surfaces are compared, each has one site, chosen for its few bonds to the host, and beside a foreign atom if any is. It needn't be the easiest site. A group's atoms all get the same velocity, and the threshold for a recoil of just one of them could be quite different. A sample was searched again in other functionals. Three thresholds in r²SCAN were checked against electron-beam damage. A threshold's largest part is the energy to free an atom, which was checked by 24 elements' cohesive energies, without zero-point or spin–orbit terms. In r²SCAN those are a mean of 0.36 eV (6%) off, and the differences between elements 0.51 eV (25%), of which 94% have the right sign. The three thresholds meet the marks that were set beforehand, and those differences miss theirs, of 20%. Neither check has a surface of this sort, so it's unchecked."], "members": [{"member": "none: Hf from atom 83, with 5 bonds to O", "note": "HfO₂ leaves. After a weaker kick it comes back while moving fast sideways, and might then bounce off. Its own record lists doubts.", "r²SCAN": 19.0}, {"member": "1 in the cell, or 0.8 per nm²: Hf from atom 81, with 6 bonds to Cl and O", "note": "HfClO₂ leaves. Its own record lists doubts.", "r²SCAN": 18.6}, {"member": "3 in the cell, or 2.5 per nm²: HfCl from atom 63, with 5 bonds to Cl and O", "note": "HfCl₃O leaves. Its own record lists doubts.", "r²SCAN": 15.1}, {"member": "6 in the cell, or 5.0 per nm²: HfCl₃ from atom 79, with 3 bonds to Cl and O", "note": "HfCl₄ leaves. Its own record lists doubts.", "r²SCAN": 2.36}, {"member": "9 in the cell, or 7.5 per nm²: HfCl₃ from atom 93, with 3 bonds to Cl", "note": "HfCl₄ leaves. Its own record lists doubts.", "r²SCAN": 4.38}]}, {"quantity": "the frozen removal energy, in eV", "methods_and_checks": ["In VASP, on few k-points. The energy to take the kicked atoms far away with every atom frozen, theirs and the slab's, as single points on the r²SCAN structure. The slab and the free atoms are each neutral, and each the lowest that a few starting spins led to. The other methods start from r²SCAN's electronic states, and only rVV10 has long-range dispersion. Nothing relaxes, so it's more than a desorption energy. It can't be measured."], "members": [{"member": "none: Hf from atom 83, with 5 bonds to O", "note": "Its own record lists doubts.", "r²SCAN": 23.36, "r²SCAN+rVV10": 23.67, "PBEsol": 23.52, "RPBE": 21.24, "HSE06": 23.29}, {"member": "1 in the cell, or 0.8 per nm²: Hf from atom 81, with 6 bonds to Cl and O", "note": "Its own record lists doubts.", "r²SCAN": 23.94, "r²SCAN+rVV10": 24.22, "PBEsol": 24.18, "RPBE": 21.83, "HSE06": 23.86}, {"member": "3 in the cell, or 2.5 per nm²: HfCl from atom 63, with 5 bonds to Cl and O", "note": "Its own record lists doubts.", "r²SCAN": 17.96, "r²SCAN+rVV10": 18.27, "PBEsol": 17.99, "RPBE": 16.11, "HSE06": 17.93}, {"member": "6 in the cell, or 5.0 per nm²: HfCl₃ from atom 79, with 3 bonds to Cl and O", "note": "Its own record lists doubts.", "r²SCAN": 6.78, "r²SCAN+rVV10": 7.25, "PBEsol": 6.65, "RPBE": 5.38, "HSE06": 6.68}, {"member": "9 in the cell, or 7.5 per nm²: HfCl₃ from atom 93, with 3 bonds to Cl", "note": "Its own record lists doubts.", "r²SCAN": 6.43, "r²SCAN+rVV10": 6.8, "PBEsol": 6.31, "RPBE": 5.25, "HSE06": 6.39}], "agreement": {"margin": 0.1, "all methods": {"on_each_member's_sign": {"agree": 5, "disagree": 0}, "on_each_pair's_order": {"agree": 10, "disagree": 0}}, "r²SCAN+rVV10 against r²SCAN": {"on_each_member's_sign": {"agree": 5, "disagree": 0}, "on_each_pair's_order": {"agree": 10, "disagree": 0}, "mean_difference": 0.348, "mean_absolute_difference_as_percent_of_the_mean_size": 2.2, "mean_absolute_difference_in_changes_between_members_as_percent_of_their_mean_size": 0.9}, "PBEsol against r²SCAN": {"on_each_member's_sign": {"agree": 5, "disagree": 0}, "on_each_pair's_order": {"agree": 10, "disagree": 0}, "mean_difference": 0.036, "mean_absolute_difference_as_percent_of_the_mean_size": 0.9, "mean_absolute_difference_in_changes_between_members_as_percent_of_their_mean_size": 2.0}, "RPBE against r²SCAN": {"on_each_member's_sign": {"agree": 5, "disagree": 0}, "on_each_pair's_order": {"agree": 10, "disagree": 0}, "mean_difference": -1.73, "mean_absolute_difference_as_percent_of_the_mean_size": 11.0, "mean_absolute_difference_in_changes_between_members_as_percent_of_their_mean_size": 5.0}, "HSE06 against r²SCAN": {"on_each_member's_sign": {"agree": 5, "disagree": 0}, "on_each_pair's_order": {"agree": 10, "disagree": 0}, "mean_difference": -0.064, "mean_absolute_difference_as_percent_of_the_mean_size": 0.4, "mean_absolute_difference_in_changes_between_members_as_percent_of_their_mean_size": 0.3}}}]}